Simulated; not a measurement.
{"formula": "Ba2ZrS4", "space_group": "I4/mmm", "property": "point defect", "of": {"defect": "Zr on Ba's site"}, "method": {"name": "r²SCAN+rVV10 supercell at one k-point, searched from several starting structures in PBEsol, corrected for its size, and set against HSE06's band edges", "program": "VASP 6.6.1, with our DFT code for the band edges and the permittivity, and pydefect 0.10.1 for the correction", "known_error": "This sort of defect wasn't checked systematically, but donors' levels deeper than 0.1 eV were 0.4 eV from measured ones on average, and anion vacancies' 0.6 eV; formation energies were 0.5 eV off for Schottky and Frenkel pairs, nearly all in halides, and a like calculation of neutral oxygen vacancies was 0.8 eV off."}, "notes": ["Charges from +2 to 0 were calculated, in a supercell of 56 atoms whose images lie 9.9 Å apart. There, at one mean-value k-point, away from Γ, VASP relaxed twelve defect structures with PBEsol, and then, with r²SCAN+rVV10, the best at each charge that the defect held. A relaxation stops, often at its first step in the second functional, once it is predicted to gain under 4 meV more in the first or 8 meV in the second, and that gain is counted. One that runs out of steps may have up to 50 meV left. The size correction (after Kumagai and Oba) uses a static permittivity of 17 to 47 by axis.", "Each charge's spin was chosen at a k-point that splits degenerate levels, and in PBEsol unless another came close there, so a higher one may be the true one. Only the nearest neighbours are listed, so longer bonds may be left out."], "caution": "Some of these results are doubtful; see the notes after them.", "values": {"stable_charges": null, "transition_levels": null, "formation_energy_with_fermi_level_at_valence_band_top_eV": null, "formation_energy_with_fermi_level_in_mid_gap_eV": null}, "structure": {"cell": {"a": 4.959, "c": 15.761}, "sites": [["Ba", "4e", 0, 0, 0.3582], ["Zr", "2a", 0, 0, 0], ["S", "4c", 0, 0.5, 0], ["S", "4e", 0, 0, 0.1636]], "relaxed_in": "r²SCAN+rVV10", "starting_structure": "a calculated one from the Materials Project"}, "ground_state": {"method": "r²SCAN+rVV10", "program": "our DFT code", "energy_above_hull_meV_per_atom": 0, "magnetic_order": "none"}, "notes_on_the_results": {"notes": ["The band edges are HSE06's, by our DFT code, 1.4 eV apart. Aligned by the mean electrostatic potential, HSE06's valence-band top lies 0.35 eV below r²SCAN+rVV10's, and its conduction-band bottom 0.12 eV above r²SCAN+rVV10's, whose gap is 0.89 eV with the supercell's settings. Unless it is said below, a deep level stays put while those edges move, so its depth changes by that edge's shift.", "The defect's levels aren't settled, since the perfect crystal itself gains by the distortion that the defect sets off.", "What follows is what came out all the same, and none of it is settled. Started from the distortion around one of the defect's states, the perfect supercell falls by 0.10 eV in PBEsol, and each state's energy may hold a gain of that kind. As the Fermi level rises through the gap, the defect's charge goes from +2 to +1, then 0. (+2/+1) is shallow: no deeper state of its electron was found, and a hydrogen-like model with a calculated band mass of 0.29 free-electron masses binds it by roughly 0.014 eV. (+1/0) is shallow: no deeper state of its electron was found, and a hydrogen-like model with a calculated band mass of 0.29 free-electron masses binds it by under 0.01 eV.", "At a charge of +2, it has 6 S at 2.40 to 2.93 Å, where Ba had 9 S at 3.07 to 3.52 Å (of which 3 S are now 4.40 to 4.76 Å away), and lies 1.1 Å off the site, and 3 S atoms have moved 0.8 to 0.9 Å towards the defect's site.", "Formation energy, not settled: −1.27 eV with the Fermi level in mid-gap (−2.62 eV at the valence-band top and 0.07 eV at the conduction-band bottom), under the conditions of growth that favour the defect most, with chemical potentials, counted from the elements at 0 K, of −1.82 eV for Zr and −2.89 eV for Ba, in equilibrium with solid Ba₃Zr₂S₇ from the Materials Project and solid Ba₃Zr₂S₆ (structure by analogy). Under the conditions that favour it least, it costs 1.92 eV more. Where the energy is below zero, the defect would form until it had moved the Fermi level.", "Where Zr has a partly filled d or f shell, its levels are less sure, since r²SCAN misplaces such a shell. No run was made at a negative charge, since the search stops where PBEsol shows no level of the defect's own for more electrons, so such a state isn't ruled out.", "The remaining notes are on the crystal's structure and ground state.", "At its size, the gap in r²SCAN+rVV10 is typically 20 to 40% too narrow, by our tests, and can be under half the real one."]}, "run_times": {"this_property": ["Our DFT code, r²SCAN single point, 2 runs (7 atoms): 6 s (75 k-points) and 11 s (243 k-points) on 4 vCPUs (AMD EPYC).", "Our DFT code, r²SCAN single point with band energies, 3 runs (7 atoms, 147 k-points): from 7 s (bands at 4 k-points) to 12 s (bands at 66 k-points) on 4 vCPUs (AMD EPYC), summing to 28 s.", "Our DFT code, HSE06 single point with band energies (7 atoms, 72 k-points, bands at 1 k-point): 32 s on 16 vCPUs (AMD EPYC).", "Our DFT code, r²SCAN DFPT Γ-point phonons, permittivity and Born charges with their ground state (7 atoms, 147 k-points, 1,176-point k-mesh for the density and further k-points of its own for the field's response): 52 s on 16 vCPUs (AMD EPYC).", "Our DFT code, r²SCAN DFPT Γ-point phonons with their ground state (7 atoms, 512 k-points): 44 s on 16 vCPUs (AMD EPYC).", "pydefect, finite-size charge corrections, 9 runs: 2 to 3 s each on 4 vCPUs (AMD EPYC), summing to 24 s.", "Its runs, timed or not, include those on the perfect crystal, and any on an element, but not those behind its hull of competing phases."]}}